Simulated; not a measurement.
{"formula": "TlS", "space_group": "I4/mcm", "property": "the gap, split-off energies, and Rashba and valley splittings of an insulator", "method": {"name": "a study of the band edges with spin–orbit coupling, starting from the crystal as relaxed in r²SCAN+rVV10", "program": "dft", "settings": {"functional": "r2SCAN"}, "run_in": "r²SCAN with spin–orbit coupling", "as_run": ["The DFT code calculated the crystal again in r²SCAN with spin–orbit coupling, self-consistently and with no atom moved."], "in_general": "The DFT code finds the band edges self-consistently with spin–orbit coupling, on the ground state's structure. A Rashba or other linear coefficient is half the slope at which the spins' branches part, from where time reversal joins them. In r²SCAN, split-off energies lie typically 5% under the measurements in Carrier and Wei (arXiv:cond-mat/0403409). One giant Rashba splitting matches Sakano's photoemission (arXiv:1205.3005). The gaps are too narrow. The DFT code gives the levels and spins. Our own scripts take their differences and slopes, and take the crystal field out of a split-off energy by Hopfield's model."}, "notes": ["The DFT code calculated the crystal again in r²SCAN with spin–orbit coupling, self-consistently and with no atom moved.", "The crystal has an inversion, which with time reversal keeps every level twofold, so no band's spins are split."], "values": {"band_gap_with_spin–orbit_coupling_in_r²SCAN_in_eV": 0.6, "split-off_energy_of_the_valence_edge_in_r²SCAN_in_eV": null, "spin_splitting_at_the_valence_edge_in_r²SCAN_in_meV": 0, "linear_coefficient_of_the_valence_edge's_spin_splitting_in_r²SCAN_in_eV_Å": 0, "share_of_Rashba's_pattern_in_the_valence_edge's_spins_in_r²SCAN_in_%": 0, "share_of_the_valence_edge's_spins_on_one_axis_in_r²SCAN_in_%": null, "overall_share_of_the_valence_edge's_spins_on_one_axis_in_r²SCAN_in_%": null, "split-off_energy_of_the_conduction_edge_in_r²SCAN_in_eV": null, "spin_splitting_at_the_conduction_edge_in_r²SCAN_in_meV": 0, "linear_coefficient_of_the_conduction_edge's_spin_splitting_in_r²SCAN_in_eV_Å": 0, "share_of_Rashba's_pattern_in_the_conduction_edge's_spins_in_r²SCAN_in_%": 0, "share_of_the_conduction_edge's_spins_on_one_axis_in_r²SCAN_in_%": null, "overall_share_of_the_conduction_edge's_spins_on_one_axis_in_r²SCAN_in_%": null, "valley_splitting_of_the_valence_edge_in_r²SCAN_in_meV": 0}, "structure": {"cell": {"a": 7.761, "c": 6.855}, "sites": [["Tl", "4a", 0, 0, 0.25], ["Tl", "4b", 0, 0.5, 0.25], ["S", "8h", 0.1745, 0.6745, 0]], "relaxed_in": "r²SCAN+rVV10", "starting_structure": "a measured one from the Crystallography Open Database"}, "notes_on_the_results": {"notes": ["Band gap with the coupling: 0.60 eV, indirect, from the zone-boundary point k = (1, 0, 0) to a point near k = (0.5, 0.5, 0.26), against 0.62 eV without it. Here k is in the reciprocal axes of the conventional cell.", "Without the coupling, neither edge is a threefold level that lies clear of the other bands, so no split-off energy is given."]}, "run_times": {"this_calculation": ["r²SCAN single point, 2 runs (8 atoms): 4 s (45 k-points) and 8 s (192 k-points) on 4 vCPUs (Intel Xeon).", "r²SCAN single point with band energies, 4 runs (8 atoms, 5×5×5 k-mesh): from 11 s (bands at 67 k-points) to 15 s (bands at 12 k-points) on 4 vCPUs (Intel Xeon), summing to 51 s.", "r²SCAN+SOC single point with band energies (8 atoms, 72 k-points, with a search for the band edges over many further k-points): 27 s on 16 vCPUs (AMD EPYC).", "Together these used 11 vCPU-minutes."]}}